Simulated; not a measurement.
{"material": "amorphous Ta₅₄Mg₃₇Hf₉ oxide", "family": "amorphous high-κ oxides", "design": {"base": "Ta", "second": "Hf", "second_percent": 9, "third": "Mg", "third_percent": 37, "fourth": null, "fourth_percent": 0, "nitrogen": 0}, "nominal_atomic_percent": {"Hf": 3.1, "Mg": 12.76, "O": 65.52, "Ta": 18.62}, "method": "One cell of this glass, which learned potentials quenched from the melt and DFT then relaxed. One cell's values scatter about the glass's. Springs kept the hot anions from pairing. So fast a quench leaves more disorder than a real glass has, and the composition may really crystallise or unmix. VASP then calculated the cells in r²SCAN+rVV10 at one k-point, without spin. A learned potential proposes how the ions follow a strain or a field, and directions in which it slides are pinned. That can leave one cell's modulus a fifth too high. The moduli are Voigt's averages, an upper bound. Neighbours are counted within 1.32 times the cation's usual distance to its three nearest anions, and their means are over the cations. The mean bond length averages each kind of bond's median. The formation energy is from the elements' crystals and molecules, with no correction. The electrons' responses are plain r²SCAN's. The spectrum is of independent electrons on a finer mesh, with the empty bands raised by HSE06's shift. Tauc's line is fitted where α is 30,000 to 200,000 per cm, and no gap is given where it ends well below the cells' lowest transitions. The index is at 633 nm, from ε∞ in a finite field, with that spectrum's dispersion.", "check_against_measurements": {"summary": "Against measurements on dense films and bulk glasses of oxides and oxynitrides, this method's mean error, and its root-mean-square error in a change, were: density 1% low and 5% (45 cases); Young's modulus 18% low and 21% (29 cases); index 1% high and 3% (34 cases); dielectric constant κ 3% low and 37% (76 cases); Tauc gap 13% low and 23% (31 cases, and 1 with no value). Over amorphous materials of all sorts, they were 1% high and 2% for 50 bond lengths, and 1% high and 13% for 53 coordination numbers. No formation energy or thermal conductivity was compared.", "properties": {"density": {"bar": "met", "least_change_taken_as_resolved": "12%"}, "Young's modulus": {"bar": "missed, with an error in a change of 21% (23% among films), against a bar of 11% and 64% for predicting no change", "least_change_taken_as_resolved": "26%"}, "refractive index": {"bar": "missed, with an error in a change of 4.1% among films, against a bar of 3.5% and 19% for predicting no change", "least_change_taken_as_resolved": "7%"}, "dielectric constant κ": {"bar": "missed, with an error in a change of 37% (45% among films), against a bar of 15% and 90% for predicting no change", "least_change_taken_as_resolved": "57%"}, "Tauc gap": {"bar": "missed, with an error in a change of 23%, against a bar of 9% and 39% for predicting no change", "least_change_taken_as_resolved": "26%"}, "mean bond length": {"bar": "missed, with an error in a change of 2.7% among films, against a bar of 2% and 22% for predicting no change", "least_change_taken_as_resolved": "4%"}, "mean coordination number": {"bar": "missed, with an error in a change of 13% (15% among films), against a bar of 10% and 69% for predicting no change", "least_change_taken_as_resolved": "17%"}}}, "atoms_in_the_cell": {"Hf": 3, "Mg": 13, "O": 64, "Ta": 18}, "density_g_per_cm3": 7.053, "youngs_modulus_gpa": 123.732, "mean_coordination": 5.735, "mean_bond_length_angstrom": 2.024, "formation_energy_ev_per_atom": -3.111, "static_dielectric_constant": 17.293, "refractive_index": 2.015, "tauc_gap_ev": 4.931, "bulk_modulus_gpa": 84.636, "shear_modulus_gpa": 49.243, "electronic_dielectric_constant": 3.92, "hse06_gap_between_levels_at_gamma_ev": 4.938, "failures": [], "structure_from_the_learned_potential": {"cubic_cell_side_angstrom": 10.748, "positions_angstrom": {"Hf": [[7.487, 10.42, 9.881], [6.947, 3.818, 5.959], [7.398, 3.266, 2.783]], "Mg": [[4.475, 5.308, 3.875], [3.425, 9.5, 4.219], [10.593, 3.477, 2.169], [2.735, 7.321, 7.406], [10.231, 8.664, 1.446], [2.695, 2.126, 0.839], [10.175, 5.585, 0.257], [1.254, 9.713, 6.409], [1.59, 4.793, 8.514], [3.999, 4.226, 6.898], [10.575, 0.358, 9.797], [4.94, 7.645, 2.157], [5.683, 2.151, 8.723]], "O": [[8.358, 9.564, 1.084], [5.757, 4.424, 2.541], [2.85, 6.268, 9.163], [4.147, 1.335, 9.47], [5.109, 7.738, 7.004], [5.115, 6.013, 0.434], [2.743, 3.25, 8.192], [2.518, 5.606, 4.414], [3.239, 4.163, 0.367], [3.281, 9.741, 8.731], [6.275, 2.527, 4.493], [8.723, 3.325, 6.755], [7.306, 3.404, 0.682], [8.977, 4.995, 2.112], [8.508, 4.427, 9.075], [3.206, 0.13, 1.142], [5.372, 5.182, 5.722], [5.898, 10.289, 0.363], [9.265, 2.133, 2.776], [4.715, 2.264, 1.156], [3.063, 8.916, 6.182], [4.206, 1.072, 3.559], [9.755, 7.422, 10.747], [7.338, 1.576, 9.4], [8.159, 4.289, 4.349], [2.31, 5.421, 6.775], [3.393, 3.149, 5.279], [8.155, 10.156, 3.862], [1.657, 1.025, 10.039], [7.341, 8.674, 6.14], [6.876, 1.197, 2.286], [5.357, 7.183, 4.124], [2.114, 8.273, 3.334], [9.052, 7.157, 7.811], [1.053, 8.289, 8.019], [3.622, 0.792, 6.83], [1.863, 0.033, 4.561], [10.278, 5.635, 5.635], [0.261, 3.896, 7.249], [3.405, 8.153, 0.424], [5.532, 3.92, 9.468], [10.731, 5.815, 8.96], [9.921, 2.005, 8.779], [7.598, 5.663, 6.646], [7.936, 6.958, 4.302], [10.533, 10.497, 2.559], [8.621, 0.62, 7.002], [10.268, 3.608, 0.262], [9.944, 0.863, 5.084], [1.331, 6.095, 1.027], [0.916, 0.779, 7.368], [0.662, 2.683, 5.145], [9.285, 9.659, 9.115], [6.115, 10.04, 8.39], [3.505, 6.271, 2.291], [4.849, 9.481, 2.752], [5.516, 2.71, 6.9], [0.795, 9.363, 10.673], [9.104, 1.027, 0.31], [10.438, 7.241, 2.907], [10.217, 9.091, 5.843], [1.368, 2.2, 2.389], [0.444, 4.833, 3.521], [5.352, 10.506, 5.6]], "Ta": [[5.335, 4.012, 0.53], [0.637, 1.063, 3.733], [1.178, 4.532, 5.433], [2.675, 1.433, 8.41], [9.32, 5.888, 3.756], [6.408, 7.042, 5.664], [1.675, 6.567, 2.955], [3.183, 6.09, 0.231], [8.66, 9.967, 5.695], [8.626, 0.279, 2.238], [9.379, 5.239, 7.576], [10.227, 7.975, 8.993], [8.771, 2.818, 10.129], [2.632, 9.717, 10.52], [4.609, 1.706, 5.246], [5.089, 0.367, 1.84], [10.141, 1.918, 6.791], [4.715, 9.659, 7.158]]}}, "structure_relaxed_by_dft": {"cubic_cell_side_angstrom": 10.651, "positions_angstrom": {"Hf": [[7.404, 10.361, 9.83], [6.872, 3.711, 5.983], [7.296, 3.343, 2.733]], "Mg": [[4.497, 5.262, 3.81], [3.391, 9.47, 4.157], [10.477, 3.52, 2.17], [2.882, 7.305, 7.424], [9.956, 8.568, 1.661], [2.582, 2.167, 0.811], [10.111, 5.615, 0.331], [1.262, 9.516, 6.221], [1.619, 4.727, 8.535], [4.192, 4.292, 7.236], [10.52, 0.4, 9.74], [4.96, 7.655, 2.115], [5.373, 1.683, 8.621]], "O": [[8.166, 9.47, 1.082], [5.555, 4.24, 2.451], [2.789, 6.248, 9.16], [3.726, 0.737, 9.382], [5.044, 7.417, 6.95], [5.133, 5.912, 0.354], [2.905, 3.243, 8.282], [2.612, 5.603, 4.459], [3.201, 4.146, 0.402], [3.661, 8.994, 8.526], [6.235, 2.491, 4.487], [8.757, 3.35, 6.549], [7.24, 3.51, 0.635], [8.961, 4.977, 2.194], [8.385, 4.348, 8.885], [3.084, 0.151, 1.157], [5.323, 5.065, 5.692], [5.691, 10.142, 0.295], [9.15, 2.147, 2.781], [4.666, 2.167, 0.798], [3.164, 8.845, 6.027], [4.13, 1.344, 3.418], [9.948, 7.515, 0.056], [7.112, 1.624, 9.449], [7.871, 4.474, 4.324], [2.41, 5.353, 6.831], [3.094, 3.116, 5.399], [7.974, 10.004, 3.774], [1.403, 1.6, 9.917], [6.854, 8.77, 6.16], [6.755, 1.268, 2.19], [5.542, 6.994, 3.973], [2.056, 8.252, 3.382], [8.971, 7.145, 7.794], [1.077, 8.14, 7.732], [3.626, 0.776, 6.891], [1.871, 0.083, 4.536], [10.255, 5.551, 5.699], [0.427, 3.723, 7.234], [3.565, 8.087, 0.525], [5.323, 3.798, 9.141], [10.65, 5.774, 8.915], [9.688, 1.921, 8.622], [7.518, 5.576, 6.686], [8.129, 7.138, 4.593], [10.389, 10.385, 2.495], [8.377, 0.61, 6.84], [10.116, 3.627, 0.25], [9.778, 0.727, 4.989], [1.337, 6.023, 1.113], [0.865, 0.694, 7.264], [0.503, 2.585, 5.064], [9.219, 9.612, 9.026], [6.04, 10.231, 8.255], [3.528, 6.275, 2.325], [4.814, 9.46, 2.785], [5.432, 2.594, 6.849], [1.179, 9.481, 10.044], [8.987, 1.001, 0.299], [10.35, 7.17, 2.981], [10.031, 8.954, 5.811], [1.316, 2.232, 2.381], [0.522, 4.79, 3.616], [5.171, 10.503, 5.322]], "Ta": [[5.295, 3.943, 0.333], [0.599, 1.057, 3.677], [1.486, 4.305, 5.468], [2.368, 1.508, 8.279], [9.314, 5.834, 3.927], [6.411, 6.871, 5.623], [1.695, 6.521, 3.021], [3.179, 6.076, 0.302], [8.468, 9.807, 5.598], [8.47, 0.337, 2.208], [9.374, 5.252, 7.489], [10.267, 7.986, 8.882], [8.653, 2.822, 9.983], [3.034, 9.633, 10.228], [4.52, 1.672, 5.234], [4.936, 0.423, 1.811], [9.959, 1.85, 6.653], [4.881, 9.405, 6.951]]}}, "run_times": ["melt and quench on the learned potential PET-MAD-S 1.6, 6 runs (96 to 98 atoms): 4,816 to 7,177 s each on 4 vCPUs (AMD EPYC).", "r²SCAN+rVV10 relaxation in VASP, 6 runs (96 to 98 atoms): 279 to 1,272 s each on 16 vCPUs (AMD EPYC, Intel Xeon).", "r²SCAN response to a field in VASP, 4 runs (96 to 98 atoms): 953 to 1,826 s each on 16 vCPUs (AMD EPYC, Intel Xeon).", "r²SCAN+rVV10 force constants in VASP, 4 runs (96 to 98 atoms): 474 to 863 s each on 16 vCPUs (AMD EPYC, Intel Xeon).", "r²SCAN+rVV10 elastic constants in VASP, 6 runs (96 to 98 atoms): 735 to 1,141 s each on 16 vCPUs (AMD EPYC, Intel Xeon).", "HSE06 levels in VASP, 4 runs (96 to 98 atoms): 103 to 222 s each on 16 vCPUs (AMD EPYC).", "r²SCAN optical spectrum in VASP, 4 runs (96 to 98 atoms): 419 to 1,370 s each on 16 vCPUs (AMD EPYC, Intel Xeon)."]}